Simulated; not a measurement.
{"formula": "SrLa2Al2O7", "space_group": "I4/mmm", "property": "point defect", "of": {"defect": "Si on Al's site"}, "method": {"name": "r²SCAN supercell at one k-point, searched from several starting structures in PBEsol, corrected for its size, and set against HSE06's band edges", "program": "VASP 6.6.1, with our DFT code for the band edges and the permittivity, and pydefect 0.10.1 for the correction"}, "notes": ["Charges from +1 to −1 were calculated, in a supercell of 108 atoms whose images lie 11.3 Å apart. There, at one mean-value k-point, away from Γ, VASP relaxed ten defect structures with PBEsol, and then, with r²SCAN, the best at each charge that the defect held. A relaxation stops, often at its first step in the second functional, once it is predicted to gain under 4 meV more in the first or 8 meV in the second, and that gain is counted. One that runs out of steps may have up to 50 meV left. The size correction (after Kumagai and Oba) uses a static permittivity of 20 to 26 by axis.", "The remaining notes are on the crystal's structure and ground state.", "The gap in r²SCAN is typically 20 to 30% too narrow, by our tests."], "caution": "Some of these results are doubtful; see the notes after them.", "structure": {"cell": {"a": 3.751, "c": 20.582}, "sites": [["Sr", "2a", 0, 0, 0], ["La", "4e", 0, 0, 0.1801], ["Al", "4e", 0, 0, 0.4107], ["O", "2b", 0, 0, 0.5], ["O", "4e", 0, 0, 0.2992], ["O", "8g", 0, 0.5, 0.099]], "relaxed_in": "r²SCAN", "starting_structure": "a calculated one from the Materials Project"}, "values": {"host_band_gap_eV": 4.38, "stable_charges": [1, 0], "further_charges_may_be_stable": true, "transition_levels": [{"charges": "+1/0", "above_valence_band_eV": 4.35, "below_conduction_band_eV": 0.02, "kind": "shallow donor"}], "formation_energy_with_fermi_level_at_valence_band_top_eV": {"+1": -2.06, "0": 2.29}, "formation_energy_with_fermi_level_in_mid_gap_eV": 0.13, "growth_for_these_energies": {"favours_the_defect": "most", "chemical_potentials_from_elements_at_0_K_eV": {"Si": -0.42, "Al": -0.98}, "in_equilibrium_with": ["the phases into which the crystal would decompose, in its place", "solid LaAlO₃ from the Materials Project", "solid SrLaAlO₄ from our own calculations", "solid La₂O₃ from the Materials Project", "solid La₃Si₅ (structure by analogy)", "solid Sr₂SiO₄ from the Materials Project"]}}, "ground_state": {"method": "r²SCAN", "program": "our DFT code", "energy_above_hull_meV_per_atom": 8, "magnetic_order": "none"}, "notes_on_the_results": {"notes": ["Aligned by the mean electrostatic potential, HSE06's valence-band top lies 0.78 eV below r²SCAN's, and its conduction-band bottom 0.28 eV above r²SCAN's, whose gap is 3.31 eV with the supercell's settings. Unless it is said below, a deep level stays put while those edges move, so its depth changes by that edge's shift.", "The level (+1/0) is shallow: no deeper state of its electron was found by a search that began in PBEsol, and a hydrogen-like model with a calculated band mass of 0.82 free-electron masses binds it by roughly 0.023 eV.", "At a charge of +1, it has 5 O at 1.73 to 1.79 Å, where Al had 5 O at 1.84 to 1.89 Å.", "These energies put the crystal 8 meV per atom above its competing phases of other formulas, which is within the functional's error, so it is taken as level with them, which narrows the chemical potentials' range or fixes them.", "Much of the conduction-band bottom lies on La, whose 4f levels r²SCAN misplaces, so the defect's levels are less sure than usual. At a charge of −1 the extra electrons spread widely from each of the search's usual starting structures that settled in PBEsol, whose conduction band lies too low. So four distorted starting structures were relaxed again at a k-point where that band lies 0.47 eV higher. None gave a settled structure with those electrons localised in the gap. A DX centre isn't ruled out.", "O₂ is taken as no richer than at 1000 K and 1 bar, and all else is at 0 K. With the Fermi level less than 2.06 eV above the valence-band top its energy is below zero, so it would form until it had pushed the Fermi level back.", "Only the nearest neighbours are listed, so longer bonds may be left out. HSE06 often makes so wide a gap too narrow, by a few tenths of an eV or, in the widest, by over 2 eV, so levels may lie further from one edge or both than is given, and one just inside the true gap may be missed. The edges' error also passes into the formation energies of charged states, and of those with a shallow or localised carrier."], "on_the_method": {"known_error": "Twenty donors' levels were 0.15 eV from measured ones on average, but the seven deeper than 0.1 eV were 0.4 off and the worst 1.4; formation energies were 0.5 eV off for Schottky and Frenkel pairs, nearly all in halides, and a like calculation of neutral oxygen vacancies was 0.8 eV off."}}, "run_times": {"this_property": ["Our DFT code, r²SCAN single point (12 atoms, 72 k-points): 7 s on 4 vCPUs (Intel Xeon Platinum 8488C).", "Our DFT code, HSE06 single point with band energies (12 atoms, 49 k-points, bands at 4 k-points): 49 s on 16 vCPUs (AMD EPYC).", "Our DFT code, r²SCAN single point with band energies (12 atoms, 144 k-points, bands at 4 k-points): 8 s on 4 vCPUs (Intel Xeon).", "Our DFT code, r²SCAN DFPT Γ-point phonons, permittivity and Born charges with their ground state (12 atoms, 72 k-points, further k-points of its own for the field's response): 82 s on 4 vCPUs (Intel Xeon Platinum 8124M).", "pydefect, finite-size charge corrections, 9 runs: 2 to 3 s each on 4 vCPUs, summing to 24 s.", "Its runs, timed or not, include those on the perfect crystal, and any on an element, but not those behind its hull of competing phases."]}}